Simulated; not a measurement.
{"material": "amorphous SiO₂/largely crystalline HfO₂ with an oxide layer of 50% Al and 50% Ta, at 10.9×10¹⁴ cations/cm²", "family": "thinner and thicker dipole layers between amorphous silica and largely crystalline hafnia", "design": {"dopant": "Ta", "codopant": "Al", "share": 50, "cations": 12}, "added_cations_1e14_per_cm2": {"Al": 5.44, "Ta": 5.44}, "method": "Learned potentials made this structure. NEP89 quenched the two films, and PET-MAD relaxed them, and then, with every mass set to 25 u, melted the middle of the stack at 5000 K, held it at 3200 K for 4.5 ps, cooled it to 1400 K in 9 ps and then to 100 K, and relaxed it. r²SCAN at 500 eV (PAW, Γ point, dipole correction) then relaxed it for up to 12 steps, towards 0.12 eV/Å. Atoms tagged 0 stayed where the potentials put them, and those tagged 2 moved as one body. The undoped stacks' and crystalline oxides' values were calculated beforehand in the DFT code, with the same PAW files. A threshold shift is the vacuum step of a blank, which is the same stack with a layer of HfO₂, less this stack's. The blank's layer has as many cations as this one. What HSE06 adds to the blank is taken from a blank with eight. No cell was tested for whether bonds still join the silica to the hafnia.", "check_against_measurements": "At this dose the method failed its check. With La, Al and Y, mean shifts from the blank were 0.37 V off, where predicting no shift gives 0.29, though the three came out in the measured order. From the stack with no layer, which wasn't the check's zero, they were 0.20 V off. The measured values were interpolated or scaled from other doses, and the other elements and quantities are unchecked at this one. Measured with Al alone, in other stacks: +40 mV for each 10¹⁴/cm² (Suarez-Segovia et al., IEEE Electron Device Letters), and +0.12 V for 0.56 nm of its oxide (Zheng et al., IEEE Transactions on Electron Devices, 2022). Measured with Ta alone, in other stacks: about +0.1 V from a cap of unknown dose (Sato et al., VLSI Symposium 2008).", "limits": "There is no silicon channel, gate metal or fixed charge, and the layer was put at the interface by hand. The potentials have no explicit long-range electrostatics. PET-MAD's energies favour large dipoles more than r²SCAN's do, so it probably exaggerates differences between layers. The slab's free faces can set its gap. The melt's height is fixed by an assumed volume for each oxide, which the added thickness mostly repeats.", "note": "This is one small glass. Its step scatters from glass to glass by 0.6 to 1.2 V, depending on the layer, so only the mean of many is a prediction. A state's shares are as the DFT code divides it among the atoms, and another division would give other shares.", "zero_of_the_shifts": "The blank only adds HfO₂ to HfO₂, which should shift nothing, yet its vacuum step lies 0.41 ± 0.05 V from that of the stack with no layer, for an unknown cause. So the zero of these shifts is unsure by about that much, and those from the blank were mostly more negative than the measured ones.", "threshold_shift_of_all_cells_V": {"mean": 0.024, "standard_error": 0.073, "cells": 128, "mean_from_the_stack_with_no_layer": 0.434}, "r2SCAN": {"vacuum_step_hafnia_less_silica_eV": -1.817, "slab_gap_eV": 3.802, "highest_filled_state_shares": {"O": 0.94, "Si": 0.0, "Hf": 0.0, "Ta": 0.01, "Al": 0.04}, "lowest_empty_state_shares": {"O": 0.39, "Si": 0.0, "Hf": 0.58, "Ta": 0.03, "Al": 0.0}, "threshold_shift_V": -0.061, "largest_force_left_eV_per_angstrom": 0.104, "dopants": {"Al": {"effective_coordination_number": 4.02, "oxygen_bond_angstrom": 1.762, "share_of_its_oxygens_on_Si": 0.18, "share_of_its_oxygens_on_Hf": 0.41}, "Ta": {"effective_coordination_number": 4.69, "oxygen_bond_angstrom": 1.923, "share_of_its_oxygens_on_Si": 0.05, "share_of_its_oxygens_on_Hf": 0.36}}, "Si_O_Si_bridges": 45, "oxygens_on_one_Si": 5, "O_O_bonds": 0}, "structure_from_the_learned_potentials": {"cell_angstrom": [10.5, 10.5, 30.0], "elements": "O O O O O O Si O O O O Si O Si O O O O O O Si Si O O O Si O O Si Si O O Si O O O Si Si O O O Si O Si O Si O O O O O Si Si Si O O Si Si O Si O Si O Si O O O Si O O O Si O O O Hf O O O Hf Hf Hf O O O Hf Hf O O O O O O O O O O O Hf O O Hf O Hf O Hf O O Hf Hf O O Hf O O Hf Hf Hf O O O O O Hf Hf Hf O O O O O O Hf O O O Hf Hf O O Hf Hf O O Ta O O Al Ta O O O O O O Al O O O Al O O O Ta Al O O O Al O O O O Al O O O Ta Ta Ta", "tags": "100011010110110101000100011010111101001101001011100110001101101100100010121122221211212212122221111112212112212121122112222121111212211211122212111111111111111111111111111111111111", "positions_angstrom": [[0.073, 5.048, 12.788], [0.661, 9.747, 7.98], [6.392, 0.08, 5.715], [7.056, 6.276, 7.604], [9.642, 1.404, 11.515], [6.702, 4.414, 9.587], [3.548, 4.322, 8.226], [1.832, 1.261, 11.838], [1.014, 5.761, 5.357], [1.552, 9.495, 10.512], [9.034, 7.242, 12.373], [2.032, 4.522, 5.656], [4.168, 7.085, 11.372], [6.544, 9.426, 9.751], [0.21, 8.219, 5.862], [8.734, 2.222, 9.295], [8.786, 9.761, 6.704], [3.668, 5.351, 9.456], [6.623, 9.384, 8.129], [3.448, 2.837, 8.874], [7.683, 5.137, 8.535], [4.588, 8.601, 11.773], [4.848, 4.446, 7.257], [6.923, 8.059, 5.779], [3.56, 4.6, 5.004], [10.154, 6.628, 9.346], [5.129, 4.556, 11.562], [0.083, 6.417, 7.768], [1.524, 10.363, 9.162], [8.781, 2.547, 7.729], [7.328, 8.207, 10.451], [2.596, 5.046, 11.886], [1.91, 10.107, 11.981], [1.868, 3.321, 15.533], [0.452, 0.403, 5.601], [0.732, 3.515, 10.815], [10.4, 6.648, 6.158], [6.131, 1.59, 6.282], [0.798, 6.023, 10.304], [7.866, 9.221, 14.898], [1.228, 3.154, 5.207], [1.019, 4.967, 11.522], [7.602, 1.926, 6.841], [0.953, 1.858, 6.168], [9.802, 8.113, 9.953], [5.069, 4.354, 5.65], [8.787, 5.795, 9.525], [5.058, 9.371, 10.392], [7.08, 2.567, 11.384], [2.431, 1.623, 6.777], [10.278, 2.245, 7.222], [0.696, 1.956, 10.91], [8.094, 1.6, 10.617], [3.51, 1.493, 7.969], [5.62, 2.829, 5.33], [5.017, 1.381, 7.435], [8.751, 8.271, 11.236], [6.672, 4.177, 11.227], [8.871, 6.285, 5.672], [3.918, 5.518, 11.069], [0.804, 1.283, 9.467], [7.275, 6.494, 6.013], [8.734, 9.702, 12.076], [9.712, 0.188, 12.873], [2.263, 4.556, 7.268], [8.531, 4.134, 7.597], [7.314, 0.294, 10.18], [10.399, 9.663, 6.534], [6.222, 5.468, 5.258], [3.064, 0.186, 8.778], [0.642, 9.906, 12.984], [7.186, 9.444, 6.594], [5.665, 0.357, 14.717], [4.027, 10.154, 24.984], [0.456, 1.344, 21.237], [9.412, 8.078, 20.776], [9.264, 2.508, 22.982], [7.524, 7.714, 24.938], [7.529, 10.157, 24.987], [5.775, 3.755, 24.566], [5.631, 2.814, 20.856], [7.526, 1.097, 23.462], [9.154, 1.407, 19.415], [7.395, 1.361, 21.284], [4.025, 2.461, 24.934], [0.408, 0.358, 19.274], [4.03, 6.341, 23.461], [9.276, 10.477, 23.173], [2.257, 7.027, 18.991], [4.024, 4.904, 24.992], [0.596, 6.572, 21.316], [2.27, 2.501, 22.981], [0.53, 4.901, 24.996], [9.272, 7.755, 22.981], [5.778, 10.478, 23.169], [9.411, 6.598, 19.427], [7.382, 3.887, 20.996], [4.046, 6.6, 21.125], [2.14, 2.737, 20.879], [7.514, 6.588, 21.342], [7.841, 5.018, 17.54], [5.779, 9.006, 24.559], [5.772, 2.505, 22.978], [3.753, 5.326, 19.033], [7.525, 4.906, 24.996], [9.205, 2.742, 20.911], [4.091, 9.498, 17.881], [0.52, 2.459, 24.937], [9.274, 3.756, 24.571], [5.875, 7.944, 20.944], [5.778, 5.226, 23.177], [4.133, 1.419, 21.355], [7.526, 6.344, 23.466], [3.776, 9.192, 20.868], [5.689, 1.579, 19.135], [2.28, 9.003, 24.559], [0.53, 6.338, 23.464], [7.605, 0.069, 19.62], [7.713, 7.511, 17.04], [2.286, 7.75, 22.974], [7.519, 2.463, 24.939], [4.034, 7.712, 24.932], [9.278, 5.229, 23.184], [2.306, 7.882, 20.895], [4.026, 1.092, 23.459], [5.703, 8.302, 17.72], [0.482, 3.86, 21.352], [1.255, 9.475, 17.968], [0.711, 9.148, 20.669], [0.535, 7.709, 24.931], [5.745, 4.175, 18.974], [2.278, 5.223, 23.174], [9.277, 9.008, 24.564], [7.704, 9.136, 21.114], [9.503, 0.457, 16.608], [0.528, 10.15, 24.99], [7.606, 5.353, 19.574], [4.102, 0.124, 19.485], [3.852, 3.883, 20.621], [2.274, 10.475, 23.17], [0.525, 1.091, 23.464], [2.276, 3.755, 24.567], [10.076, 7.958, 16.526], [5.779, 7.754, 22.974], [1.118, 3.789, 17.279], [9.241, 9.416, 19.093], [0.768, 2.204, 18.056], [8.961, 5.678, 13.044], [8.594, 9.304, 16.553], [3.164, 4.218, 17.404], [2.427, 7.682, 15.948], [6.162, 6.915, 19.253], [4.438, 6.584, 17.5], [3.293, 9.436, 12.405], [0.435, 5.748, 17.203], [6.104, 9.249, 14.434], [7.67, 4.911, 12.193], [4.412, 2.86, 13.989], [1.689, 4.502, 19.281], [0.215, 5.218, 20.137], [9.375, 4.191, 19.51], [8.727, 5.833, 14.819], [7.388, 2.696, 14.701], [3.688, 3.792, 15.397], [5.775, 2.018, 14.75], [7.102, 9.939, 17.563], [5.139, 2.81, 16.364], [5.713, 8.595, 12.892], [6.111, 2.818, 17.826], [7.644, 2.228, 17.283], [5.861, 9.457, 19.612], [3.975, 5.539, 14.899], [5.336, 8.169, 15.648], [4.046, 7.002, 15.813], [2.363, 1.138, 19.543], [9.888, 3.61, 16.2], [9.407, 1.106, 14.112], [8.988, 6.083, 16.591], [1.329, 7.742, 17.384], [8.792, 2.14, 15.785]]}, "structure_after_r2SCAN": {"cell_angstrom": [10.5, 10.5, 30.0], "elements": "O O O O O O Si O O O O Si O Si O O O O O O Si Si O O O Si O O Si Si O O Si O O O Si Si O O O Si O Si O Si O O O O O Si Si Si O O Si Si O Si O Si O Si O O O Si O O O Si O O O Hf O O O Hf Hf Hf O O O Hf Hf O O O O O O O O O O O Hf O O Hf O Hf O Hf O O Hf Hf O O Hf O O Hf Hf Hf O O O O O Hf Hf Hf O O O O O O Hf O O O Hf Hf O O Hf Hf O O Ta O O Al Ta O O O O O O Al O O O Al O O O Ta Al O O O Al O O O O Al O O O Ta Ta Ta", "tags": "100011010110110101000100011010111101001101001011100110001101101100100010121122221211212212122221111112212112212121122112222121111212211211122212111111111111111111111111111111111111", "positions_angstrom": [[0.077, 5.011, 12.808], [0.661, 9.747, 7.98], [6.392, 0.08, 5.715], [7.056, 6.276, 7.604], [9.577, 1.288, 11.52], [6.682, 4.392, 9.554], [3.548, 4.322, 8.226], [1.767, 1.204, 11.863], [1.014, 5.761, 5.357], [1.579, 9.45, 10.484], [8.945, 7.102, 12.359], [2.032, 4.522, 5.656], [3.965, 7.017, 11.383], [6.52, 9.336, 9.74], [0.21, 8.219, 5.862], [8.7, 2.148, 9.283], [8.786, 9.761, 6.704], [3.66, 5.354, 9.442], [6.623, 9.384, 8.129], [3.448, 2.837, 8.874], [7.683, 5.137, 8.535], [4.519, 8.498, 11.72], [4.848, 4.446, 7.257], [6.923, 8.059, 5.779], [3.56, 4.6, 5.004], [10.164, 6.579, 9.347], [5.109, 4.533, 11.547], [0.083, 6.417, 7.768], [1.532, 10.347, 9.156], [8.781, 2.547, 7.729], [7.307, 8.093, 10.388], [2.561, 4.854, 11.834], [1.904, 10.05, 11.96], [1.606, 2.779, 15.403], [0.452, 0.403, 5.601], [0.576, 3.437, 10.841], [10.4, 6.648, 6.158], [6.131, 1.59, 6.282], [0.797, 5.936, 10.292], [7.718, 8.74, 14.859], [1.228, 3.154, 5.207], [0.977, 4.876, 11.512], [7.602, 1.926, 6.841], [0.953, 1.858, 6.168], [9.813, 8.047, 9.986], [5.069, 4.354, 5.65], [8.79, 5.76, 9.536], [5.018, 9.239, 10.339], [6.977, 2.474, 11.306], [2.431, 1.623, 6.777], [10.278, 2.245, 7.222], [0.623, 1.881, 10.931], [8.036, 1.521, 10.589], [3.51, 1.493, 7.969], [5.62, 2.829, 5.33], [5.017, 1.381, 7.435], [8.704, 8.137, 11.219], [6.627, 4.095, 11.175], [8.871, 6.285, 5.672], [3.857, 5.442, 11.06], [0.782, 1.244, 9.484], [7.275, 6.494, 6.013], [8.68, 9.553, 12.064], [9.68, 0.018, 12.828], [2.263, 4.556, 7.268], [8.531, 4.134, 7.597], [7.273, 0.191, 10.22], [10.399, 9.663, 6.534], [6.222, 5.468, 5.258], [3.064, 0.186, 8.778], [0.622, 9.769, 12.919], [7.186, 9.444, 6.594], [5.476, -0.156, 14.832], [3.768, 9.512, 24.823], [0.213, 0.719, 21.08], [9.173, 7.451, 20.599], [9.004, 1.865, 22.822], [7.264, 7.072, 24.778], [7.27, 9.515, 24.826], [5.515, 3.113, 24.406], [5.36, 2.189, 20.716], [7.267, 0.454, 23.301], [8.908, 0.794, 19.283], [7.129, 0.728, 21.134], [3.766, 1.819, 24.773], [0.17, -0.222, 19.092], [3.77, 5.699, 23.3], [9.017, 9.835, 23.012], [2.07, 6.454, 18.841], [3.765, 4.262, 24.831], [0.332, 5.946, 21.153], [2.01, 1.859, 22.821], [0.27, 4.259, 24.836], [9.012, 7.113, 22.82], [5.519, 9.836, 23.009], [9.164, 5.989, 19.236], [7.121, 3.248, 20.839], [3.784, 5.972, 20.976], [1.897, 2.119, 20.729], [7.263, 5.963, 21.181], [7.535, 4.502, 17.402], [5.52, 8.364, 24.398], [5.513, 1.862, 22.818], [3.551, 4.774, 18.9], [7.265, 4.264, 24.835], [8.948, 2.127, 20.761], [3.87, 8.881, 17.714], [0.26, 1.817, 24.776], [9.014, 3.114, 24.41], [5.617, 7.343, 20.794], [5.519, 4.583, 23.016], [3.867, 0.794, 21.206], [7.267, 5.702, 23.306], [3.516, 8.576, 20.705], [5.385, 0.992, 18.978], [2.021, 8.361, 24.399], [0.271, 5.696, 23.303], [7.365, -0.547, 19.472], [7.532, 6.99, 16.997], [2.026, 7.108, 22.814], [7.26, 1.821, 24.779], [3.774, 7.07, 24.771], [9.018, 4.587, 23.024], [2.05, 7.278, 20.744], [3.767, 0.45, 23.298], [5.507, 7.703, 17.569], [0.235, 3.236, 21.197], [1.063, 8.908, 17.834], [0.458, 8.523, 20.506], [0.276, 7.067, 24.77], [5.484, 3.595, 18.854], [2.019, 4.581, 23.013], [9.018, 8.366, 24.404], [7.472, 8.499, 20.943], [9.274, -0.029, 16.569], [0.268, 9.508, 24.829], [7.335, 4.734, 19.428], [3.845, -0.495, 19.302], [3.595, 3.266, 20.475], [2.015, 9.833, 23.01], [0.266, 0.449, 23.303], [2.016, 3.113, 24.406], [9.891, 7.404, 16.441], [5.52, 7.112, 22.814], [0.908, 3.254, 17.166], [9.002, 8.805, 18.905], [0.528, 1.649, 17.899], [8.926, 5.532, 13.012], [8.429, 8.776, 16.523], [2.94, 3.674, 17.26], [2.246, 7.156, 15.756], [5.856, 6.296, 19.122], [4.223, 6.003, 17.316], [3.303, 9.414, 12.387], [0.285, 5.235, 17.108], [5.974, 8.788, 14.41], [7.679, 4.746, 12.137], [4.211, 2.296, 13.869], [1.454, 3.919, 19.136], [-0.029, 4.596, 19.987], [9.119, 3.592, 19.375], [8.575, 5.451, 14.76], [7.179, 2.164, 14.658], [3.436, 3.242, 15.248], [5.56, 1.495, 14.691], [6.859, 9.392, 17.452], [4.892, 2.299, 16.242], [5.685, 8.375, 12.779], [5.822, 2.246, 17.711], [7.396, 1.723, 17.254], [5.606, 8.866, 19.49], [3.745, 4.976, 14.739], [5.172, 7.589, 15.49], [3.853, 6.445, 15.633], [2.114, 0.538, 19.379], [9.601, 3.236, 16.194], [9.366, 0.837, 14.127], [8.806, 5.53, 16.546], [1.174, 7.18, 17.214], [8.575, 1.686, 15.782]]}, "run_times": ["melt and quench of 2 cells with the learned potential PET-MAD, 64 runs (180 atoms): 3,320 to 6,117 s each on 4 vCPUs (AMD EPYC, Intel Xeon).", "r²SCAN relaxation, 128 runs (180 atoms): 128 to 906 s each on 16 vCPUs (AMD EPYC, Intel Xeon).", "HSE06 single point, 4 runs (180 atoms): 454 to 671 s each on 16 vCPUs (AMD EPYC)."]}